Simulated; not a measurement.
{"formula": "Zr2FeCoIr2Al2", "space_group": "P-4m2", "property": "magnetic ground state among collinear orders", "method": {"name": "r²SCAN", "program": "dft", "known_error": "On metals of V to Ni other than oxides and halides in our tests, it told rightly whether a magnet has a net moment or is an antiferromagnet in 82 of 96, made strong magnets' net moments 14% too large on average, and gave moments to 13 of 22 that have no magnetic order. Its competing phases and elements may have used any of our builds. Put on one zero, their energies agreed within 0.13 meV per atom in nine of ten, but about one magnetic run in fifty ended in another state."}, "notes": ["The moments are spins alone, and a site's is that within a sphere whose radius is about 0.4 of its atom's shortest bond.", "A label such as Ir1 counts that element's sites, in the structure's order.", "The values with spin–orbit coupling rest on a further run, with no atom moved and the spins started along c. All the others leave it out.", "r²SCAN puts the magnetic metals Cr, Fe and Co too low in energy beside many of their compounds, so one that has been made can seem unstable, most of all where that element is among its competing phases.", "Plain r²SCAN's moments in the antiferromagnetic metals that we tested were about right where the measured ones are large, but 1 to 2 μB too high where those are about 2 μB or less. Plain r²SCAN also gives moments, small or large, to many metals that have no magnetic order."], "caution": "Some of these results are doubtful; see the notes after them.", "values": {"magnetic_order": "antiferromagnetic", "kind_of_order_is_decided_in_this_method": true, "net_moment_μB_per_formula_unit": 0.0, "site_moments_μB": {"Co": [1.45, -1.45], "Ir1": [0.09, -0.09]}, "with_spin_orbit": {"sizes_of_spin_moments_μB": {"Co": 1.46}}, "without_it_on_the_same_k_points": {"sizes_of_spin_moments_μB": {"Co": 1.46}}, "list_of_orders": [{"order": "the ground state's order (spins opposed in all of the Co–Co pairs at 4.39 Å and none at 6.21 Å)", "energy_meV_per_magnetic_atom": -6.5}, {"order": "parallel spins on Co with Fe opposed (0.4 μB on Fe)", "energy_meV_per_magnetic_atom": 0}, {"order": "spins opposed in all of the Co–Co pairs at 4.39 Å and 1/3 at 6.21 Å", "energy_meV_per_magnetic_atom": 64}, {"order": "spins opposed in all of the Fe–Fe pairs at 4.39 Å, half of the Co–Fe pairs at 4.39 Å, all of the Co–Co pairs at 4.39 Å and 1/3 at 6.21 Å (1.7 μB on Fe)", "energy_meV_per_magnetic_atom": 69}]}, "structure": {"cell": {"a": 4.387, "c": 6.213}, "sites": [["Zr", "2g", 0, 0.5, 0.2497], ["Fe", "1a", 0, 0, 0], ["Co", "1c", 0.5, 0.5, 0.5], ["Ir", "1b", 0.5, 0.5, 0], ["Ir", "1d", 0, 0, 0.5], ["Al", "2g", 0, 0.5, 0.7501]], "relaxed_in": "r²SCAN", "starting_structure": "a calculated one from the Open Quantum Materials Database"}, "ground_state": {"method": "r²SCAN", "program": "dft", "energy_above_hull_meV_per_atom": 93}, "notes_on_the_results": {"notes": ["By their coarse meshes of k-points, the list's energies can be several meV off.", "Spins are opposed in all of the Co–Co pairs at 4.39 Å and in none at 6.21 Å. The spins form alternating (110) layers, 3.1 Å apart.", "This is the lowest state found from 15 collinear starts. The list's distances and energies, per Co, are from rougher runs with fewer k-points, on the structure relaxed from parallel spins. With the two compared states relaxed and with the full k-points, this state lies 8.1 meV per Co below the state whose large Co spins are parallel. The list leaves out further states, from +78 up."]}}